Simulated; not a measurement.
{"formula": "LuInO3", "space_group": "P6_3cm", "property": "second-order optical susceptibility", "method": {"name": "r²SCAN perturbation theory to third order, for the electrons at low frequency with the ions held", "program": "The DFT code, with our own scripts for the figures over directions", "known_error": "In our tests on 17 crystals with gaps over 1.5 eV in r²SCAN, a main entry was typically 15% from the one measured with infrared light and at worst 3 times it, in NaNO₂, and small entries were far rougher."}, "notes": ["The response has local fields but no excitons, and keeps r²SCAN's own gap, which is about 2.3 eV on its k-mesh, though a mesh can miss the band edges.", "d is half of χ⁽²⁾, in Voigt's notation with x along a and z along c. Symmetry, and Kleinman's at low frequency, gives the entries that aren't listed, and all change sign in the inverted crystal.", "A powder's d is Kurtz and Perry's root mean square over orientations, which ignores phase matching. The largest d is a size, without its sign.", "Miller's ratio is the powder's d over the cube of the mean linear susceptibility.", "The remaining notes are on the crystal's structure and ground state.", "The gap of an oxide of Zn, Cd, In or tetravalent Sn in r²SCAN is often half the real one."], "caution": "The crystal's structure or ground state is in some doubt; see the notes after the results.", "structure": {"cell": {"a": 6.202, "c": 12.189}, "sites": [["Lu", "2a", 0, 0, 0], ["Lu", "4b", "1/3", "2/3", 0.0359], ["In", "6c", 0.3333, 0, 0.2699], ["O", "2a", 0, 0, 0.3065], ["O", "4b", "1/3", "2/3", 0.2372], ["O", "6c", 0.3027, 0, 0.0972], ["O", "6c", 0.367, 0, 0.4402]], "relaxed_in": "r²SCAN", "starting_structure": "a calculated one from the Alexandria database"}, "values": {"powder_d_pm_per_V": 0.68, "largest_d_with_pump_and_harmonic_polarised_alike_pm_per_V": 0.75, "light_polarised_for_that_d": "at θ = 59° from z, at any φ", "d_pm_per_V": {"d31": -0.73, "d33": 0.53}, "refractive_indices_for_light_polarised": {"across c": 2.028, "along c": 2.069}, "miller_ratio_pm_per_V": 0.021}, "ground_state": {"method": "r²SCAN", "program": "dft", "energy_above_hull_meV_per_atom": 33, "magnetic_order": "none"}, "notes_on_the_results": {"notes": ["The remaining notes are on the crystal's structure and ground state.", "Learned potentials relaxed some other structures of this formula and put them higher, and DFT didn't calculate them, so one may still be lower."]}, "run_times": {"this_property": ["r²SCAN DFPT Raman tensors and χ⁽²⁾ with their ground state (30 atoms, 32 k-points, further k-points of its own for the field's response): 7.5 min on 16 vCPUs (Intel Xeon)."]}}